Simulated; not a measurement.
{"material": "amorphous Sb₆₀As₈S₃₂", "nominal_atomic_percent": {"As": 8.0, "S": 32.0, "Sb": 60.0}, "how_its_cells_were_made": "A learned potential (a NEP) cooled 6 melts of about 100 atoms (starting temperature 1200 K) at 0.7 K/ps, under 0.3 GPa, and another, PET-MAD, annealed them. VASP, in r²SCAN+rVV10 without spin, then relaxed each glass's atoms and volume at 0 K. The melts were cooled under a load, which was chosen to bring six trial glasses near their measured densities. So fast a quench leaves more disorder than a real glass has, and the composition may really crystallise or unmix.", "cell": "Number 6 of 6. One cell's values scatter about the glass's.", "atoms_in_the_cell": {"As": 8, "S": 32, "Sb": 60}, "structure": {"method": "A learned potential's quench, last relaxed in r²SCAN+rVV10 by our DFT code.", "cubic_cell_side_angstrom": 14.222, "positions_angstrom": {"As": [[10.83, 5.87, 3.2], [12.35, 1.39, 6.87], [1.43, 11.78, 5.47], [1.34, 6.18, 2.32], [13.73, 0.77, 3.36], [0.83, 9.73, 2.31], [3.44, 2.77, 9.81], [8.68, 0.15, 6.75]], "S": [[3.26, 13.81, 3.66], [2.44, 0.65, 12.65], [9.48, 8.93, 11.87], [5.55, 12.05, 13.69], [13.58, 4.71, 11.4], [5.85, 1.95, 3.98], [3.73, 14.13, 7.57], [11.02, 8.61, 8.41], [6.23, 6.75, 10.57], [13.68, 1.98, 13.93], [6.23, 9.46, 2.17], [5.87, 0.48, 10.89], [7.19, 3.7, 9.46], [7.39, 6.68, 4.4], [11.5, 8.7, 0.65], [10.62, 3.59, 9.59], [11.11, 14.1, 9.99], [8.64, 2.04, 12.14], [8.42, 12.33, 11.52], [3.19, 9.05, 0.05], [8.51, 2.0, 1.51], [1.08, 8.0, 11.83], [13.85, 11.6, 2.74], [8.16, 6.94, 0.29], [8.88, 10.91, 8.07], [8.95, 11.74, 1.27], [0.39, 12.85, 9.36], [5.08, 1.9, 0.29], [10.99, 12.66, 4.67], [10.93, 14.12, 13.67], [2.77, 11.11, 11.56], [5.82, 10.46, 10.33]], "Sb": [[8.3, 6.15, 6.66], [8.56, 5.63, 10.34], [4.3, 5.87, 7.66], [2.74, 9.72, 4.25], [12.88, 5.44, 6.86], [13.69, 7.69, 3.45], [8.51, 9.95, 5.77], [11.17, 11.73, 0.24], [2.22, 2.96, 1.8], [10.57, 7.83, 6.13], [3.04, 11.76, 7.66], [7.17, 12.73, 8.29], [9.62, 5.35, 13.25], [13.51, 10.6, 6.54], [0.6, 7.98, 9.39], [8.38, 4.7, 3.22], [14.07, 3.44, 3.44], [1.69, 0.12, 1.93], [0.44, 3.78, 8.39], [8.51, 14.08, 13.36], [0.57, 10.35, 12.39], [9.1, 1.63, 9.74], [8.47, 13.2, 4.4], [0.15, 14.14, 12.64], [10.24, 0.73, 2.84], [4.64, 11.57, 3.0], [2.73, 5.99, 5.27], [1.95, 3.24, 6.04], [6.42, 0.67, 1.95], [3.89, 5.71, 13.76], [12.05, 10.51, 4.04], [12.23, 6.68, 9.4], [14.01, 5.94, 0.14], [5.22, 8.05, 12.7], [5.97, 8.82, 6.6], [3.37, 11.53, 0.43], [13.28, 1.08, 10.21], [3.72, 9.1, 10.48], [8.53, 3.36, 5.78], [3.46, 0.07, 10.18], [7.28, 8.82, 9.22], [0.48, 7.6, 6.14], [10.54, 11.15, 11.63], [0.46, 0.5, 5.8], [11.15, 13.25, 7.35], [2.27, 5.54, 9.67], [5.5, 11.64, 6.2], [7.16, 10.25, 0.09], [11.15, 2.67, 4.86], [11.43, 7.59, 12.62], [13.45, 10.81, 9.78], [4.52, 2.94, 7.38], [4.6, 3.94, 3.24], [5.69, 2.87, 11.32], [12.05, 4.23, 1.44], [6.05, 4.18, 0.69], [3.71, 7.45, 1.93], [1.21, 3.67, 13.23], [11.85, 3.04, 11.85], [9.59, 7.95, 2.05]]}}, "density": {"method": "The volume that VASP's r²SCAN+rVV10 gave after the learned potential's quench.", "known_error": "It was about 4% under the measured density in 32 chalcogenide glasses and films.", "g_per_cm3": 5.16}, "thermal_conductivity": {"method": "Calculated by the harmonic theory of Allen and Feldman, in r²SCAN+rVV10 without spin, by our plane-wave PAW DFT code. That relaxed the cell's atoms again at its volume, to 0.003 eV/Å, and found its force constants by perturbation theory, at 300 eV and Γ. They were interpolated to 4×4×4 wavevectors. The long-ranged forces of the Born charges are left out in this cell, and the levels there are smeared by 0.05 eV. A mode's diffusivity sums its couplings to the others by the heat flux, and we gave that sum's delta function a Gaussian's standard deviation of 0.42 meV, which is four spacings of the lower half of the modes. The modes have Bose–Einstein statistics, and the structure is frozen at every temperature. Anharmonicity, the long free paths of sound waves, any electrons' heat and a film's interfaces are left out.", "known_error": "It usually reads low, and it failed its check on changes. For about 35 chalcogenide glasses and films at room temperature, it gave a median of about 0.75 of the measured value, and 0.6 to 1.15 for eight in ten. Most bulk selenides read about 0.7, as did Ge₂Sb₂Te₅, the best-measured film, while one laboratory's films and two Te-rich glasses mostly read high. It followed the changes among bulk Ge–Ga–Se glasses, but among like tellurides it did worse than assuming none. Other temperatures are unchecked, and many such glasses soften or crystallise below 600 K.", "at_300_k_w_per_m_k": 0.16, "along_x_y_and_z_at_300_k_w_per_m_k": [0.159, 0.181, 0.141], "by_temperature_w_per_m_k": {"100 K": 0.144, "150 K": 0.153, "200 K": 0.157, "250 K": 0.159, "300 K": 0.16, "400 K": 0.162, "500 K": 0.162, "600 K": 0.162}, "notes_on_the_results": {"cautions": ["Its response to a field was very uneven, or off by over 10% by the program's estimate, so it was run again without the field."]}}, "run_times": ["r²SCAN+rVV10 relaxation, perturbation theory with a field and Allen–Feldman sums in our DFT code (100 atoms): 865 s on 16 vCPUs (AMD EPYC).", "r²SCAN+rVV10 relaxation, perturbation theory and Allen–Feldman sums in our DFT code (100 atoms): 740 s on 16 vCPUs (AMD EPYC)."]}